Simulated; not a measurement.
{"formula": "NiPd6Ga2", "space_group": "Fmmm", "property": "relaxed structure and formation energy", "method": {"name": "r²SCAN", "program": "dft", "known_error": "On magnetic metals in our tests, it missed measured formation enthalpies by 0.08 eV per atom and volumes by 2% on average. Its competing phases and elements may have used any of our builds. Put on one zero, their energies agreed within 0.13 meV per atom in nine of ten, but about one magnetic run in fifty ended in another state."}, "notes": ["A learned potential took the relaxation's first steps, and DFT finished it. No distortion of lower symmetry was looked for, except any that an order of spins or orbitals brings, so the crystal may be unstable against one.", "The hull is built from a list of measured and predicted phases of these elements, in the same method. Most of those were relaxed by a learned potential and then loosely by DFT, which in a few left the potential's cell as it was.", "In our tests the cohesive energies of 22 transition metals missed by 0.4 eV per atom on average, and a compound carries its elements' errors in proportion.", "The states at the Fermi level are averaged over about 0.1 eV.", "A label such as Pd1 counts that element's sites, in the structure's order.", "Our list of phases has no other structure of this formula, so none was compared.", "r²SCAN can give a metal moments that are too large, or that the real one lacks, and can choose the wrong order."], "values": {"formation_energy_eV_per_atom": -0.424, "energy_above_hull_meV_per_atom": 26, "cohesive_energy_eV_per_atom": 4.31, "band_gap_eV": 0.0, "states_at_fermi_level_per_eV_per_atom": 0.4, "unenhanced_sommerfeld_coefficient_mJ_per_K2_per_mol_of_atoms": 0.93, "density_g_per_cm3": 10.86, "volume_Å3_per_atom": 14.21, "magnetic_order": "antiferromagnetic", "kind_of_order_is_decided_in_this_method": true, "net_moment_μB_per_formula_unit": 0.0, "dimensions_of_bonding": 3, "is_polar": false, "nearest_neighbours_Å": {"Pd–Ga": 2.52, "Ni–Pd": 2.59}, "neighbours": {"Ni": "8 Pd (4 at 2.59 and 4 at 2.60 Å) and 4 Ga at 2.80 Å [distorted cuboctahedron]", "Pd1": "2 Ga at 2.52 Å, 2 Ni at 2.60 Å and 8 Pd (2 at 2.76, 2 at 2.85 and 4 at 2.91 Å)", "Pd2": "3 Ga (2 at 2.56 and 1 at 2.64 Å), 1 Ni at 2.59 Å and 8 Pd at 2.84 to 2.91 Å", "Ga": "8 Pd (2 at 2.52, 4 at 2.56 and 2 at 2.64 Å) and 2 Ni at 2.80 Å"}, "shortest_distances_of_other_pairs_Å": {"Ga–Ga": 3.06}, "lowest_mixture_of_other_formulas": [{"formula": "Pd13Ga5", "space_group": "C2/m", "share_of_atoms": 0.667, "formation_energy_eV_per_atom": -0.558, "structure_is_from": "the Materials Project"}, {"formula": "Pd5Ga", "space_group": "Pnma", "share_of_atoms": 0.222, "formation_energy_eV_per_atom": -0.351, "structure_is_by_analogy": true}, {"formula": "Ni", "share_of_atoms": 0.111}], "energy_above_that_mixture_meV_per_atom": 26}, "structure": {"cell": {"a": 4.061, "b": 10.248, "c": 12.29}, "sites": [["Ni", "4a", 0, 0, 0], ["Pd", "8h", 0, 0.3415, 0], ["Pd", "16m", 0, 0.1512, 0.1691], ["Ga", "8i", 0, 0, 0.3432]], "relaxed_in": "r²SCAN", "before_relaxation": {"source": "a calculated one from the Alexandria database", "space_group": "Fmmm", "cell": {"a": 4.11, "b": 10.35, "c": 12.412}, "sites": [["Ni", "4a", 0, 0, 0], ["Pd", "8h", 0, 0.34, 0], ["Pd", "16m", 0, 0.1515, 0.1695], ["Ga", "8i", 0, 0, 0.345]]}}, "notes_on_the_results": {"notes": ["The formation energy is relative to ferromagnetic fcc Ni, fcc Pd (ferromagnetic in r²SCAN, unlike the real metal; the moments lower that metal by about 10 meV per Pd atom) and α-Ga.", "The relaxed crystal is itself among the listed phases, one from Alexandria."]}, "run_times": {"relaxation_and_ground_state": ["The learned potential PET-OMat, first guess at the structure, which DFT may not use (9 atoms): 12 s on 4 vCPUs (AMD EPYC).", "r²SCAN single point, 2 runs (9 atoms, spin-polarised): 14 s (81 k-points) and 88 s (768 k-points) on 4 vCPUs (Intel Xeon Platinum 8259CL).", "r²SCAN relaxation, 2 runs (9 atoms, spin-polarised): 31 s (324 k-points, 6 steps) and 97 s (768 k-points, 5 steps) on 4 vCPUs.", "r²SCAN relaxation (18 atoms, 384 k-points, spin-polarised, 5 steps): 66 s on 16 vCPUs (AMD EPYC).", "r²SCAN single point, 3 runs (9 atoms, light settings): from 13 s (375 k-points) to 31 s (384 k-points, spin-polarised) on 4 vCPUs (AMD EPYC), summing to 70 s.", "r²SCAN single point, 5 runs (18 atoms, spin-polarised): from 22 s to 63 s (both of those: 192 k-points, light settings) on 16 vCPUs (AMD EPYC), summing to 2.8 min.", "r²SCAN single point with band energies (18 atoms, 384 k-points, bands at 168 k-points, spin-polarised): 3.0 min on 4 vCPUs (Intel Xeon 6975P-C).", "Together these used 95 vCPU-minutes."]}}